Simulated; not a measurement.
{"formula": "La2CrO5", "space_group": "Pnma", "property": "band gap and magnetic moments under pressure", "method": {"name": "r²SCAN+U (U = 1 eV on Cr), from cells of slightly less and more volume with the shape and atoms relaxed, at 0 K", "program": "dft", "known_error": "In our tests of r²SCAN on nine mostly stiff crystals without moments, the gap's dE/d ln V was on average 1.0 eV from the measured one and its dE/dP 7 meV per GPa, though a soft crystal's error per GPa can be many times that, and those tests say nothing of a magnet's slopes."}, "notes": ["The remaining notes are on the crystal's structure and ground state.", "In our tests on oxides, the gap in r²SCAN with a U missed measured ones by 0.5 eV on average, and was about as often too wide as too narrow.", "r²SCAN+U can choose the wrong magnetic order, or give one to a crystal that really has none."], "caution": "Some of these results are doubtful; see the notes after them.", "values": {"gap_slope_with_pressure_meV_per_GPa": null, "gap_slope_with_log_volume_eV": null, "least_direct_gap_slope_with_log_volume_eV": null, "log_moment_slope_with_log_volume": 0.26, "hydrostatic_bulk_modulus_GPa": 114}, "structure": {"cell": {"a": 10.919, "b": 4.013, "c": 11.043}, "sites": [["La", "4c", 0.0875, 0.25, 0.2135], ["La", "4c", 0.1382, 0.25, 0.5597], ["Cr", "4c", 0.1991, 0.25, 0.8676], ["O", "4c", 0.0475, 0.25, 0.8199], ["O", "4c", 0.2273, 0.25, 0.0285], ["O", "4c", 0.2654, 0.25, 0.3707], ["O", "4c", 0.2929, 0.25, 0.733], ["O", "4c", 0.4885, 0.25, 0.0998]], "relaxed_in": "r²SCAN+U (U = 1 eV on Cr)", "starting_structure": "a calculated one from the Alexandria database"}, "ground_state": {"method": "r²SCAN+U", "program": "dft", "energy_above_hull_meV_per_atom": 41, "band_gap_eV": 1.67, "magnetic_order": "antiferromagnetic"}, "notes_on_the_results": {"notes": ["With 2% less and more volume (steps of 0.02 in ln V), and the shape and atoms relaxed, in the same magnetic order, the pressure changes by +2.39 and −2.16 GPa, which is a bulk modulus of 114 GPa. Each 1% of volume changes a by 0.30%, b by 0.18% and c by 0.51%.", "The r²SCAN+U gap changes by −23 meV when squeezed and by −36 meV when stretched. Those make no single slope. The squeezed side alone gives a dE/d ln V of 1.13 eV and the stretched side −1.80, and neither counts as a result.", "The least direct gap changes by −26 meV when squeezed and by +5 meV when stretched. Those make no single slope. The squeezed side alone gives a dE/d ln V of 1.29 eV and the stretched side 0.24, and neither counts as a result.", "The integral of the spin density's size, which is 0.29 μB per atom, changes by −0.51% when squeezed and by +0.51% when stretched, so d ln m/d ln V is 0.26."]}, "run_times": {"this_property": ["r²SCAN+U relaxation in a fixed cell, 6 runs (32 atoms, 90 k-points, spin-polarised): from 2.9 min to 4.7 min (both of those: 6 steps) on 16 vCPUs (Intel Xeon), summing to 22 min.", "r²SCAN+U single point with band energies, 3 runs (32 atoms, 90 k-points, bands at 25 k-points, spin-polarised): 63 s to 1.7 min each on 16 vCPUs (Intel Xeon), summing to 4.4 min.", "Together these used 6.9 vCPU-hours."]}}